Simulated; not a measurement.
{"material": "amorphous Sn₆₅Ga₂₉In₆ oxide", "nominal_atomic_percent": {"Ga": 10.27, "In": 2.12, "O": 64.6, "Sn": 23.01}, "how_its_cells_were_made": "The learned potential PET-MAD-S 1.6 cooled 6 melts of about 98 atoms (starting temperature 3300 to 3700 K) at 73 to 82 K/ps, with its pressure corrected to DFT's, to 45% of their starting temperature, and then to 300 K in a few ps. VASP, in r²SCAN+rVV10 without spin, then relaxed each glass's atoms and volume at 0 K. Springs kept the hot anions from pairing. So fast a quench leaves more disorder than a real glass has, and the composition may really crystallise or unmix.", "cell": "Number 6 of 6. One cell's values scatter about the glass's.", "atoms_in_the_cell": {"Ga": 10, "In": 2, "O": 64, "Sn": 23}, "structure": {"method": "A learned potential's quench, last relaxed in r²SCAN+rVV10 by our DFT code.", "cubic_cell_side_angstrom": 10.697, "positions_angstrom": {"Ga": [[7.56, 3.74, 6.59], [8.42, 1.85, 9.4], [4.02, 6.11, 2.18], [9.2, 9.33, 8.94], [3.55, 9.51, 6.74], [1.14, 4.25, 8.42], [5.47, 5.3, 4.81], [10.55, 2.53, 2.32], [6.79, 4.25, 0.09], [2.87, 3.67, 3.79]], "In": [[8.25, 9.71, 0.77], [4.47, 1.4, 2.14]], "O": [[4.43, 7.71, 2.98], [2.31, 9.19, 1.26], [10.68, 9.89, 7.87], [4.65, 6.21, 6.11], [3.64, 1.4, 10.69], [10.57, 4.77, 7.19], [7.57, 5.87, 10.04], [4.32, 2.13, 7.56], [1.78, 10.34, 9.71], [5.02, 5.9, 0.66], [3.13, 8.46, 5.23], [9.44, 8.6, 5.86], [0.91, 2.71, 3.88], [4.29, 9.77, 8.52], [0.87, 8.4, 3.53], [1.01, 2.34, 6.49], [2.56, 4.5, 10.53], [9.22, 0.29, 10.13], [5.04, 8.86, 0.55], [1.94, 4.88, 4.87], [6.88, 6.3, 4.17], [9.58, 7.47, 8.25], [10.68, 5.19, 9.61], [4.8, 7.25, 9.05], [3.03, 2.85, 2.16], [0.56, 3.83, 1.24], [10.25, 0.31, 5.05], [7.3, 4.52, 1.96], [10.18, 6.42, 1.7], [6.43, 8.19, 6.97], [6.62, 0.97, 9.18], [9.96, 4.89, 3.86], [9.78, 10.04, 2.17], [8.99, 2.97, 5.63], [5.75, 2.63, 0.87], [9.22, 7.31, 3.84], [7.06, 1.7, 6.56], [1.5, 2.57, 9.15], [1.88, 0.11, 3.42], [7.44, 9.16, 4.16], [0.83, 6.81, 5.69], [4.35, 4.81, 3.44], [6.82, 0.09, 1.78], [2.17, 0.06, 6.67], [8.01, 5.71, 6.65], [2.66, 5.18, 7.88], [9.81, 1.71, 8.08], [2.41, 7.01, 10.27], [5.92, 1.97, 3.62], [5.35, 4.11, 9.45], [7.34, 8.92, 9.6], [10.06, 8.67, 10.57], [3.43, 2.19, 4.82], [5.96, 3.8, 5.71], [0.72, 1.3, 1.13], [8.04, 3.69, 8.4], [7.28, 7.75, 1.6], [2.3, 8.02, 7.59], [5.11, 10.52, 6.18], [2.11, 6.1, 2.28], [9.0, 2.0, 2.98], [8.17, 2.87, 0.21], [8.22, 10.22, 7.5], [4.45, 10.29, 3.13]], "Sn": [[6.25, 7.41, 10.45], [1.05, 0.88, 8.17], [5.98, 9.1, 2.69], [8.93, 1.05, 6.38], [3.32, 8.86, 10.1], [2.77, 6.49, 6.22], [2.82, 9.06, 3.3], [0.99, 5.77, 0.54], [8.3, 6.07, 2.6], [7.68, 7.53, 5.63], [1.64, 1.13, 5.02], [0.5, 6.44, 3.61], [0.06, 3.87, 5.42], [7.31, 2.25, 2.12], [5.23, 1.85, 5.72], [9.68, 9.33, 3.98], [2.06, 2.63, 0.43], [8.97, 5.53, 8.47], [5.0, 2.11, 9.38], [3.88, 5.57, 9.5], [6.28, 9.97, 7.86], [0.56, 10.05, 0.69], [0.33, 8.14, 7.06]]}}, "density": {"method": "The volume that VASP's r²SCAN+rVV10 gave after the learned potential's quench.", "known_error": "It was 4% from the measured density (root mean square) in 45 oxide glasses and dense films.", "g_per_cm3": 6.35}, "thermal_conductivity": {"method": "Calculated by the harmonic theory of Allen and Feldman, in r²SCAN+rVV10 without spin, by our plane-wave PAW DFT code. That relaxed the cell's atoms again at its volume, to 0.003 eV/Å, and found its force constants by perturbation theory, at 500 eV and Γ. They were interpolated to 4×4×4 wavevectors, with the long-ranged forces of the Born charges. A mode's diffusivity sums its couplings to the others by the heat flux, and we gave that sum's delta function a Gaussian's standard deviation of 1.1 meV, which is four spacings of the lower half of the modes. The modes have Bose–Einstein statistics, and the structure is frozen at every temperature. Anharmonicity, the long free paths of sound waves, any electrons' heat and a film's interfaces are left out.", "known_error": "It usually reads low, and it failed its check on films. For about 55 bulk oxide glasses at room temperature, it gave a median 0.8 of the measured value, and 0.65 to 1.1 for eight in ten. About a quarter of those were measured as diffusivities, which we multiplied by our own heat capacities. For 19 oxide and nitride films the median was 0.8 too, but that range was 0.5 to 1.6, and it predicted the changes between one laboratory's films no better than assuming none. In–Zn and In–Ga–Zn oxides read 0.45 to 0.75, and no oxide of Hf or Zr could be checked. Other temperatures are nearly unchecked, and the cold values can be much lower still, as Si₃N₄'s was at 100 K.", "at_300_k_w_per_m_k": 0.827, "along_x_y_and_z_at_300_k_w_per_m_k": [0.845, 0.803, 0.833], "by_temperature_w_per_m_k": {"100 K": 0.441, "150 K": 0.596, "200 K": 0.702, "250 K": 0.776, "300 K": 0.827, "400 K": 0.89, "500 K": 0.925, "600 K": 0.946}}, "dielectric_response": {"method": "Perturbation theory in r²SCAN+rVV10 by our DFT code, on a shifted 2×2×2 mesh, with the ions' part from the harmonic modes at Γ. One soft mode can dominate that part in a cell.", "known_error": "These weren't themselves checked against measurements. In 356 oxide cells both constants were a median 2% above those of a method in VASP, whose static constant erred by about 25% against measured oxides. That one was 1.6 to 1.8 times too high for five of nine films with much La or Zr, and only 0.4 to 0.6 of the four highest measured constants, those of Nb₂O₅, SrTa₂O₆, LaLuO₃ and a bismuth borate.", "electronic_dielectric_constant": 4.24, "static_dielectric_constant": 14.7, "mean_born_charges_e": {"Ga": 3.1, "In": 3.21, "O": -2.07, "Sn": 4.14}}, "run_times": ["r²SCAN+rVV10 relaxation, perturbation theory with a field and Allen–Feldman sums in our DFT code (99 atoms): 684 s on 16 vCPUs (AMD EPYC)."]}